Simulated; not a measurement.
{"formula": "LaAu2GaSi", "space_group": "P4/nmm", "property": "Mössbauer parameters", "of": {"nucleus": "197Au"}, "method": {"name": "r²SCAN", "program": "dft", "known_error": "Those of linear gold(I) were 11 to 38% too small, and those of square-planar gold(III) up to 1.9 mm/s off, most of all where the measured one is near zero."}, "notes": ["Spin–orbit coupling is left out, which can move the gradients at and beside Au. In our tests it moved some heavy elements' by next to nothing, and Bi's in Bi₂Se₃ by over half.", "The line was fitted to shifts from −1.47 to +2.45 mm/s, so one outside that range may be further off."], "structure": {"origin_choice": 2, "cell": {"a": 4.384, "c": 10.486}, "sites": [["La", "2c", 0.25, 0.25, 0.2444], ["Au", "2a", 0.75, 0.25, 0], ["Au", "2c", 0.25, 0.25, 0.6358], ["Ga", "2b", 0.75, 0.25, 0.5], ["Si", "2c", 0.25, 0.25, 0.8686]], "relaxed_in": "r²SCAN", "starting_structure": "a guess, made by putting other elements into a known structure and scaling its cell"}, "values": {"sites": {"Au1": {"isomer_shift_mm_per_s": null, "quadrupole_splitting_mm_per_s": -1.51, "Vzz_1e21_V_per_m2": -14.2, "asymmetry": 0, "Vzz_axis": "along c"}, "Au2": {"isomer_shift_mm_per_s": null, "quadrupole_splitting_mm_per_s": -0.38, "Vzz_1e21_V_per_m2": -3.61, "asymmetry": 0, "Vzz_axis": "along c (towards a neighbouring Si)"}}}, "ground_state": {"method": "r²SCAN", "program": "dft", "energy_above_hull_meV_per_atom": 0, "magnetic_order": "none"}, "notes_on_the_results": {"notes": ["The parameters are for atoms at rest. Velocities are for the γ ray of 77.3 keV. The splitting has the sign of eQVzz, for the ground level's tabulated quadrupole moment Q of +547 mb (Stone, IAEA, INDC(NDS)-0833, 2021). A site's number counts its element's sites in the structure's order.", "At Au1 the isomer shift comes out as +2.67 mm/s.", "At Au2 the isomer shift comes out as +4.48 mm/s.", "By Löwdin's projections in the DFT code, Au1's d orbitals hold 9.56 electrons, and dxy + dx²−y² − (dxz + dyz)/2 − dz² is +0.03, with z along the axis of Vzz; Au2's d orbitals hold 9.50 electrons, and dxy + dx²−y² − (dxz + dyz)/2 − dz² is +0.02, with z along the axis of Vzz. These counts move charge from anions to cations, so they compare only between sites with like neighbours, and to about 0.03 electron. A positive imbalance makes Vzz more positive, but uneven p orbitals, which aren't counted, often outweigh it.", "The isomer shift is against a source in Pt, from the density at the nucleus by a straight line that is fitted to the measured shifts of 12 sites. It misses those by nearly a fifth of their range, so the shift isn't given as a value."]}, "run_times": {"this_property": ["r²SCAN single point with electric field gradients (10 atoms, 1,960 k-points): 3.2 min on 4 vCPUs (Intel Xeon).", "r²SCAN single point with electric field gradients on a coarser k-mesh as a check (10 atoms, 968 k-points): 29 s on 4 vCPUs (Intel Xeon).", "r²SCAN single point (10 atoms, 432 k-points): 26 s on 4 vCPUs (AMD EPYC).", "Together these used 16 vCPU-minutes."]}}